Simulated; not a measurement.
{"formula": "Mg3Ag4Ga", "space_group": "I4/mmm", "property": "orbital make-up of the electronic states", "method": {"name": "r²SCAN, with Löwdin's projections of the states", "program": "our DFT code", "known_error": "In our tests on 61 crystals, our DFT code and VASP agreed within 0.05 eV on a centre and 1 point on a share nine times in ten, but another choice of orbitals often changes a share by 10 to 60% of itself, and typically moves a centre by 0.1 eV, or by 0.3 for an early metal's d and 0.7 for a metal's p."}, "notes": ["Our DFT code projects the states on free atoms' orbitals, made orthogonal by Löwdin's method, and our own script averages over energy, so counts and shares are approximate.", "A shell's centre is the mean energy of the middle 80% of its filled states, over all its element's atoms, and its marks are the means around their 10% and 90% points. Its count includes its share of the bonds, so a formally empty shell has one too.", "Energies are from the Fermi level, and states are counted down to −12 eV, or −17 for Ga 4s and Ga 4p. A shell may have gaps between its marks, so its centre is a mean and needn't be a level. Weight in a distant band can pull a mark far out, and the centre too.", "Densities of states are of both spins, and are converged to about 5%, except beside narrow peaks and in dips. Those at the Fermi level are averaged over about 0.1 eV, so beside a steep edge they take in its tail."], "caution": "Some of these results are doubtful; see the notes after them.", "values": {"filled_shells": {"Ag 4d": {"electrons_per_atom": 9.9, "centre_eV": -5.53, "lower_mark_eV": -6.3, "upper_mark_eV": -4.7}, "Ga 4s": {"electrons_per_atom": 1.5, "centre_eV": -6.57, "lower_mark_eV": -8.8, "upper_mark_eV": -1.6}, "Ga 4p": {"electrons_per_atom": 3.2, "centre_eV": -3.14, "lower_mark_eV": -6.5, "upper_mark_eV": -0.6}}, "states_at_the_fermi_level_per_eV_per_atom": 0.2, "mean_states_per_eV_per_atom_in_ranges_from_the_fermi_level": {"−1.5 to 0 eV": 0.28, "−0.3 to 0 eV": 0.23, "0 to 0.3 eV": 0.21, "0 to 1.5 eV": 0.23}, "shares_at_the_fermi_level_percent": {"Ga 4p": 22, "Ag 4d": 6, "Ga 4s": 4, "the rest": 68}, "states_at_the_fermi_level_per_eV_per_atom_of_its_element": {"Ag 4d": 0.026, "Ga 4s": 0.063, "Ga 4p": 0.36}}, "structure": {"cell": {"a": 4.605, "c": 13.199}, "sites": [["Mg", "2a", 0, 0, 0], ["Mg", "4e", 0, 0, 0.2524], ["Ag", "8g", 0, 0.5, 0.1215], ["Ga", "2b", 0, 0, 0.5]], "relaxed_in": "r²SCAN", "starting_structure": "a calculated one from the Alexandria database"}, "ground_state": {"method": "r²SCAN", "program": "our DFT code", "energy_above_hull_meV_per_atom": 5, "magnetic_order": "none"}, "notes_on_the_results": {"notes": ["Within 1.5 eV of the Fermi level the density of states, per eV and atom and averaged over about 0.1 eV, is highest (0.32) at −1.35 eV. Within 1.5 eV of the Fermi level it is lowest (0.20) at +0.85 eV.", "The rest of the states lies in shells that aren't named, such as most elements' outer s, or in no orbital, as between the atoms. At the Fermi level it is so large that the named shells are a poor description. Most metals' empty p shells aren't projected on, so their neighbours' counts and shares take in part of that weight.", "The remaining notes are on the crystal's structure and ground state.", "The crystal's relaxation began in space group Fmmm with 8 atoms in the primitive cell, and ended within 0.03 Å of the higher symmetry of space group I4/mmm."]}, "run_times": {"this_property": ["Our DFT code, r²SCAN single point with density of states (8 atoms, 8×8×8 k-mesh, 15×15×15 k-mesh for the density of states): 19 s on 16 vCPUs (AMD EPYC)."]}}